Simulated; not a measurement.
{"formula": "Al2SbAs", "space_group": "P-4m2", "property": "a dopant's or impurity's charge states, levels and formation energy", "of": {"defect": "interstitial Ta"}, "series": ["Guests between the atoms in Al2SbAs (P-4m2)", "Ta between the atoms in different crystals"], "results": {"r²SCAN+rVV10": {"method": {"name": "r²SCAN+rVV10 supercell at one k-point, searched from several starting structures in PBEsol, corrected for its size, and set against HSE06's band edges, with the energies of the states that are stable or nearly so from a larger supercell of 96 atoms at four k-points", "program": "VASP 6.6.1 for the supercells and the alignment of the band edges, and our DFT code for the host's permittivities, gap in HSE06 and competing phases, with our own scripts for the search, the relaxations and the size correction", "known_error": "As it's run here, against 10 measured levels of interstitials (all in Si or Ge), this method was 0.08 eV off on average, or 7% of the gap (18% at worst), where guessing mid-gap is 27% off. Any that it didn't find in the gap (2) count as at its edge. That passed our mark. As it's run here, against 33 measured levels of 4d and 5d metals on a site (21 in Si or Ge), this method was 0.18 eV off on average, or 14% of the gap (35% at worst), and mostly too high, where guessing mid-gap is 26% off. Any that it didn't find in the gap (5) count as at its edge. That passed our mark. The tests of the method as it's run here weren't blind: the calculation, and our rules for which values count, were refined after results on those cases had been seen, though nothing was fitted to them. Formation energies were checked only for 8 interstitial 3d metals in Si, and were 0.43 eV (16%) from measured ones on average, and mostly too low.", "formation_energies": "They are VASP's, all lowered by 0.04 eV, which is our DFT code's difference from it on single points at a charge of +2, each with its own elements. That is because VASP's PAW files here are lighter."}, "values": {"host_band_gap_in_HSE06_eV": 1.33, "stable_charges": [2, 1, 0], "transition_levels": [{"charges": "+2/+1", "above_valence_band_eV": 0.77, "below_conduction_band_eV": 0.57}, {"charges": "+1/0", "above_valence_band_eV": 1.19, "below_conduction_band_eV": 0.15}], "formation_energy_with_fermi_level_at_valence_band_top_eV": {"+3": 2.25, "+2": 1.88, "+1": 2.65, "0": 3.83, "-1": 5.5}, "formation_energy_with_fermi_level_in_mid_gap_eV": 3.21, "growth_for_these_energies": {"favours_the_defect": "most", "chemical_potentials_from_elements_at_0_K_eV": {"Ta": -0.44}, "in_equilibrium_with": ["the phases into which the crystal would decompose, in its place", "solid TaAl₃ from the Materials Project", "solid AlAs from the Materials Project", "solid TaAs from the Materials Project"]}, "unpaired_electrons": {"+2": 3, "+1": 2, "0": 1}, "capture_of_a_carrier": {"check_of_the_relaxation_energy": {"method": "r²SCAN+rVV10 in VASP, on its own structures, corrected for each cell's size", "in_the_first_supercell_at_one_k_point_eV": 0.14, "in_96_atoms_with_four_k_points_eV": 0.13}, "charge_before": 1, "captures": "hole", "zero_phonon_line_eV": 0.77, "relaxation_energy_eV": 0.14, "mean_phonon_energy_meV": 34, "huang_rhys_factor": 4.1, "classical_barrier_to_nonradiative_capture_eV": 0.7, "emission_peak_if_radiative_eV": 0.63, "emission_width_at_300_K_eV": 0.21}}, "bader_charges": {"method": "Bader's partition of r²SCAN+rVV10's density in our DFT code, on VASP's structures and spins, in units of e. They are usually much smaller than formal charges.", "by_the_cell's_charge": {"+2": {"guest": 0.64, "nearest_neighbours": [{"element": "Al", "count": 4, "mean_charge": 1.93, "in_the_perfect_crystal": 1.99}, {"element": "Sb", "count": 4, "mean_charge": -1.77, "in_the_perfect_crystal": -1.91}, {"element": "As", "count": 2, "mean_charge": -1.95, "in_the_perfect_crystal": -2.06}]}, "+1": {"guest": 0.29, "nearest_neighbours": [{"element": "Al", "count": 4, "mean_charge": 1.93, "in_the_perfect_crystal": 1.99}, {"element": "Sb", "count": 4, "mean_charge": -1.8, "in_the_perfect_crystal": -1.91}, {"element": "As", "count": 2, "mean_charge": -1.99, "in_the_perfect_crystal": -2.06}]}, "0": {"guest": 0.07, "nearest_neighbours": [{"element": "Al", "count": 4, "mean_charge": 1.91, "in_the_perfect_crystal": 1.99}, {"element": "Sb", "count": 4, "mean_charge": -1.83, "in_the_perfect_crystal": -1.91}, {"element": "As", "count": 2, "mean_charge": -2.01, "in_the_perfect_crystal": -2.06}]}}}, "second_code": {"method": "Our DFT code repeated the stable states in r²SCAN+rVV10 as single points on VASP's structures and spins, with its own PAW files and its own energies of the elements. It then searched each for a lower electronic state, with the spin free and the atoms held. The structures, the band edges, any change in a larger supercell and any hydrogen-like estimate are taken from the first calculation, so those aren't checked.", "levels_above_valence_band": {"(+2/+1)": {"VASP_eV": 0.77, "dft_eV": 0.78, "difference_as_percent_of_the_gap": 1.2}, "(+1/0)": {"VASP_eV": 1.19, "dft_eV": 1.2, "difference_as_percent_of_the_gap": 1.1}}, "formation_energy_from_the_elements_in_mid_gap": {"VASP_eV": 2.81, "dft_eV": 2.77, "difference_as_percent": -1.3}, "search_by_charge": {"+2": "It found no state more than 0.05 eV lower.", "+1": "It found no state more than 0.05 eV lower.", "0": "It found no state more than 0.05 eV lower."}}}, "HSE06": {"method": {"name": "HSE06 supercell at one k-point, with the atoms relaxed from where r²SCAN+rVV10 left them after a search in PBEsol, and corrected for its size, with r²SCAN+rVV10's changes of energy in a larger supercell of 96 atoms at four k-points", "program": "Our DFT code, after the semilocal runs in VASP 6.6.1, with our own scripts for the search, the relaxations and the size correction", "known_error": "As it's run here, against 9 measured levels of interstitials (all in Si or Ge), this method was 0.13 eV off on average, or 12% of the gap (28% at worst), where guessing mid-gap is 26% off. Any that it didn't find in the gap (2) count as at its edge. That missed our pass mark, since it lacked over a fifth of the levels. It gave no value for 1 more. As it's run here, against 33 measured levels of 4d and 5d metals on a site (21 in Si or Ge), this method was 0.12 eV off on average, or 10% of the gap (32% at worst), and mostly too high, where guessing mid-gap is 26% off. Any that it didn't find in the gap (6) count as at its edge. That passed our mark. The tests of the method as it's run here weren't blind: the calculation, and our rules for which values count, were refined after results on those cases had been seen, though nothing was fitted to them."}, "values": {"host_band_gap_eV": 1.34, "stable_charges": [2, 1, 0], "transition_levels": [{"charges": "+2/+1", "above_valence_band_eV": 0.75, "below_conduction_band_eV": 0.59}, {"charges": "+1/0", "above_valence_band_eV": 1.18, "below_conduction_band_eV": 0.16}], "capture_of_a_carrier": {"check_of_the_relaxation_energy": {"method": "r²SCAN+rVV10 in VASP, on its own structures, corrected for each cell's size", "in_the_first_supercell_at_one_k_point_eV": 0.14, "in_96_atoms_with_four_k_points_eV": 0.13}, "charge_before": 1, "captures": "hole", "zero_phonon_line_eV": 0.75, "relaxation_energy_eV": 0.15, "mean_phonon_energy_meV": 35, "huang_rhys_factor": 4.2, "classical_barrier_to_nonradiative_capture_eV": 0.62, "emission_peak_if_radiative_eV": 0.61, "emission_width_at_300_K_eV": 0.22}}}, "DD-RSH-CAM": {"method": {"name": "DD-RSH-CAM supercell at one k-point, with the atoms relaxed from where r²SCAN+rVV10 left them after a search in PBEsol, and corrected for its size, with r²SCAN+rVV10's changes of energy in a larger supercell of 96 atoms at four k-points", "program": "Our DFT code, after the semilocal runs in VASP 6.6.1, with our own scripts for the search, the relaxations and the size correction", "known_error": "As it's run here, against 9 measured levels of interstitials (all in Si or Ge), this method was 0.23 eV off on average, or 20% of the gap (54% at worst), and mostly too high, where guessing mid-gap is 26% off. Any that it didn't find in the gap (2) count as at its edge. That missed our pass mark, since it lacked over a fifth of the levels. It gave no value for 1 more. As it's run here, against 31 measured levels of 4d and 5d metals on a site (21 in Si or Ge), this method was 0.17 eV off on average, or 13% of the gap (32% at worst), and mostly too high, where guessing mid-gap is 25% off. Any that it didn't find in the gap (6) count as at its edge. That passed our mark. It gave no value for 2 more. The tests of the method as it's run here weren't blind: the calculation, and our rules for which values count, were refined after results on those cases had been seen, though nothing was fitted to them."}, "values": {"host_band_gap_eV": 1.42, "stable_charges": [2, 1, 0], "transition_levels": [{"charges": "+2/+1", "above_valence_band_eV": 0.79, "below_conduction_band_eV": 0.64}, {"charges": "+1/0", "above_valence_band_eV": 1.19, "below_conduction_band_eV": 0.23}], "capture_of_a_carrier": {"check_of_the_relaxation_energy": {"method": "r²SCAN+rVV10 in VASP, on its own structures, corrected for each cell's size", "in_the_first_supercell_at_one_k_point_eV": 0.14, "in_96_atoms_with_four_k_points_eV": 0.13}, "charge_before": 1, "captures": "hole", "zero_phonon_line_eV": 0.79, "relaxation_energy_eV": 0.14, "mean_phonon_energy_meV": 35, "huang_rhys_factor": 4.1, "classical_barrier_to_nonradiative_capture_eV": 0.74, "emission_peak_if_radiative_eV": 0.65, "emission_width_at_300_K_eV": 0.22}}}}, "agreement": "The functionals r²SCAN+rVV10, HSE06 and DD-RSH-CAM agree that this defect can turn positive (a donor level), and that it is stable at a charge of +2, +1 and 0. A level counts here however deep it is, and needn't dope the crystal. Of the levels that can be compared, (+1/0) differs most: r²SCAN+rVV10, HSE06 and DD-RSH-CAM put it 89%, 88% and 84% of the way up their gaps, and differ by 5% of the gap. These results aren't independent: the hybrids start from r²SCAN+rVV10's structures and spins, or from each other's, and try no other charge, and r²SCAN+rVV10 takes HSE06's band edges.", "formation_energy_from_the_elements_in_mid_gap": {"about": "The guest comes from its element at 0 K, and any atom that it replaces returns to its own, so no compound limits their chemical potentials. The Fermi level is in the middle of HSE06's gap, and each method has its own lowest charge there. The elements have r²SCAN's structures and magnetic orders in each method, but for weak moments and moves worth under 0.05 eV, and any change that r²SCAN found in a larger supercell is added in each. Unless it's noted otherwise, the r²SCAN and rev-vdW-DF2 values are VASP's, shifted by our DFT code's difference from it on single points in r²SCAN. The HSE06 value comes from the same code and supercells as its levels, with no dispersion forces. The rev-vdW-DF2 value comes from single points in VASP on r²SCAN's structures and spins, at each charge within 0.5 eV of the lowest in r²SCAN. HSE06's and rev-vdW-DF2's formation energies haven't been checked against measurements. The charge in mid-gap is +2 in r²SCAN+rVV10, +2 in HSE06, +1 in rev-vdW-DF2. HSE06's value rests on elemental Ta, and a hybrid is poorly suited to a metal with partly filled d bands.", "r²SCAN+rVV10": {"program": "VASP, shifted towards our DFT code", "charge": 2, "energy_eV": 2.77}, "HSE06": {"program": "our DFT code", "charge": 2, "energy_eV": 2.81, "by_charge_with_fermi_level_at_valence_band_top_eV": {"+2": 1.47, "+1": 2.22, "0": 3.4}}, "rev-vdW-DF2": {"program": "VASP, shifted towards our DFT code", "charge": 1, "energy_eV": 3.06}, "agreement": {"on_the_sign": "they agree", "spread_eV": 0.29, "spread_as_percent_of_the_mean_size": 10}}, "explaining_quantities": {"about": "These are for the first supercell, and the charges that came out stable, except those whose energy is only an estimate. Each functional relaxes from the last one's structure, and stops once it's predicted to gain under 8 meV more (16 in r²SCAN, after its first step), so distances may be a few hundredths of an Å off its own minimum, or still the last one's. One k-point can split bonds that should be equal, by as much as 6% for a soft centre in a narrow gap, and so a splitting of that size doesn't show a real distortion. A guest's move off its site may be false too. Orbitals are Kohn–Sham ones at the supercell's one k-point, which misses the band edges, and count from that functional's own valence-band top with no correction for the cell's charge, so they aren't transition levels. The nearest atoms needn't all be bonded.", "host_band_edges_on_r²SCAN+rVV10's_structure_with_the_mean_potentials_aligned": {"r²SCAN+rVV10": {"valence_band_top_eV": 0.0, "conduction_band_bottom_eV": 1.02}, "HSE06": {"valence_band_top_eV": -0.25, "conduction_band_bottom_eV": 1.08}}, "host_static_permittivity_in_r²SCAN_principal_values": [11.1, 11.1, 11.2], "r²SCAN+rVV10": {"moments_and_shares": "within VASP's atomic spheres", "by_charge": {"+2": {"nearest_atoms_Å": {"Al": [2.77, 2.77, 2.77, 2.78], "As": [2.89, 2.9], "Sb": [2.98, 2.98, 2.99, 2.99]}, "largest_move_of_a_host_atom_Å": 0.15, "the_cell's_moment_μB": 3, "moment_on_the_guest_μB": 1.51, "highest_filled_orbital": {"eV": -0.07, "percent_on_the_guest": 59}, "lowest_empty_orbital": {"eV": 1.0, "percent_on_the_guest": 50}}, "+1": {"nearest_atoms_Å": {"Al": [2.7, 2.72, 2.73, 2.76], "As": [2.93, 2.94], "Sb": [2.96, 2.97, 2.98, 3.02]}, "largest_move_of_a_host_atom_Å": 0.12, "the_cell's_moment_μB": 2, "moment_on_the_guest_μB": 0.97, "highest_filled_orbital": {"eV": 0.71, "percent_on_the_guest": 65}, "lowest_empty_orbital": {"eV": 1.09, "percent_on_the_guest": 46}}, "0": {"nearest_atoms_Å": {"Al": [2.68, 2.68, 2.71, 2.72], "As": [2.91, 2.93], "Sb": [2.98, 2.98, 3.01, 3.03]}, "largest_move_of_a_host_atom_Å": 0.1, "the_cell's_moment_μB": 1, "moment_on_the_guest_μB": 0.56, "highest_filled_orbital": {"eV": 0.91, "percent_on_the_guest": 56}, "lowest_empty_orbital": {"eV": 1.37, "percent_on_the_guest": 61}}}}, "HSE06": {"moments_and_shares": "Hirshfeld's and Voronoi's, in our DFT code", "by_charge": {"+2": {"nearest_atoms_Å": {"Al": [2.78, 2.78, 2.79, 2.79], "As": [2.88, 2.89], "Sb": [2.96, 2.96, 2.96, 2.97]}, "largest_move_of_a_host_atom_Å": 0.17, "the_cell's_moment_μB": 3, "moment_on_the_guest_μB": 1.8, "highest_filled_orbital": {"eV": -0.09, "percent_on_the_guest": 37}, "lowest_empty_orbital": {"eV": 1.38, "percent_on_the_guest": 20}}, "+1": {"nearest_atoms_Å": {"Al": [2.7, 2.73, 2.74, 2.77], "As": [2.92, 2.93], "Sb": [2.94, 2.95, 2.96, 3.01]}, "largest_move_of_a_host_atom_Å": 0.14, "the_cell's_moment_μB": 2, "moment_on_the_guest_μB": 1.16, "highest_filled_orbital": {"eV": 0.74, "percent_on_the_guest": 39}, "lowest_empty_orbital": {"eV": 1.47, "percent_on_the_guest": 17}}, "0": {"nearest_atoms_Å": {"Al": [2.68, 2.69, 2.71, 2.73], "As": [2.9, 2.93], "Sb": [2.96, 2.97, 3.01, 3.02]}, "largest_move_of_a_host_atom_Å": 0.12, "the_cell's_moment_μB": 1, "moment_on_the_guest_μB": 0.67, "highest_filled_orbital": {"eV": 1.0, "percent_on_the_guest": 30}, "lowest_empty_orbital": {"eV": 1.81, "percent_on_the_guest": 32}}}}, "DD-RSH-CAM": {"moments_and_shares": "Hirshfeld's and Voronoi's, in our DFT code", "by_charge": {"+2": {"nearest_atoms_Å": {"Al": [2.78, 2.78, 2.79, 2.79], "As": [2.88, 2.89], "Sb": [2.96, 2.96, 2.97, 2.97]}, "largest_move_of_a_host_atom_Å": 0.17, "the_cell's_moment_μB": 3, "moment_on_the_guest_μB": 1.82, "highest_filled_orbital": {"eV": -0.16, "percent_on_the_guest": 34}, "lowest_empty_orbital": {"eV": 1.45, "percent_on_the_guest": 18}}, "+1": {"nearest_atoms_Å": {"Al": [2.7, 2.73, 2.75, 2.78], "As": [2.92, 2.93], "Sb": [2.95, 2.95, 2.96, 3.01]}, "largest_move_of_a_host_atom_Å": 0.14, "the_cell's_moment_μB": 2, "moment_on_the_guest_μB": 1.18, "highest_filled_orbital": {"eV": 0.72, "percent_on_the_guest": 38}, "lowest_empty_orbital": {"eV": 1.54, "percent_on_the_guest": 16}}, "0": {"nearest_atoms_Å": {"Al": [2.69, 2.69, 2.72, 2.73], "As": [2.9, 2.92], "Sb": [2.96, 2.96, 3.01, 3.02]}, "largest_move_of_a_host_atom_Å": 0.12, "the_cell's_moment_μB": 1, "moment_on_the_guest_μB": 0.71, "highest_filled_orbital": {"eV": 0.95, "percent_on_the_guest": 28}, "lowest_empty_orbital": {"eV": 1.87, "percent_on_the_guest": 31}}}}}, "structure": {"host": {"relaxed_in": "r²SCAN+rVV10", "relaxed_by": "our DFT code", "cell": {"a": 4.179, "c": 5.918}, "sites": [["Al", "2g", 0, 0.5, 0.2691], ["Sb", "1a", 0, 0, 0], ["As", "1c", 0.5, 0.5, 0.5]], "starting_structure": "an ordered model of a disordered alloy, made by putting other elements into a structure from the Materials Project or the Crystallography Open Database and relaxing it with the learned potential PET-OMat"}, "defect_in_r²SCAN+rVV10": {"supercell_vectors_Å": [[-4.179, -8.358, -5.918], [4.179, -8.358, 5.918], [-8.358, 4.179, 5.918]], "the_16_nearest_atoms_from_the_guest_by_charge_Å": {"+2": [["Al", 2.22, 0.0, 1.66], ["Al", -2.23, -0.01, 1.64], ["Al", 0.01, -2.21, -1.67], ["Al", 0.0, 2.22, -1.67], ["As", -0.02, -0.01, 2.89], ["As", 0.01, 0.02, -2.9], ["Sb", 2.11, -2.1, -0.01], ["Sb", -2.11, 2.11, -0.01], ["Sb", 2.11, 2.12, -0.01], ["Sb", -2.11, -2.12, -0.02], ["Al", -0.01, 2.11, 4.28], ["Al", -2.12, 0.0, -4.29], ["Al", -0.02, -2.13, 4.3], ["Al", 2.12, 0.01, -4.32], ["Al", 2.06, -4.19, 1.61], ["Al", 2.05, 4.2, 1.61]], "+1": [["Al", -2.15, 0.03, 1.62], ["Al", -0.05, 2.17, -1.64], ["Al", 2.16, -0.03, 1.67], ["Al", 0.04, -2.18, -1.68], ["As", 0.01, 0.0, -2.93], ["As", -0.01, -0.01, 2.94], ["Sb", 2.09, 2.1, 0.0], ["Sb", -2.08, -2.12, -0.04], ["Sb", 2.11, -2.1, -0.03], ["Sb", -2.14, 2.13, -0.02], ["Al", -0.03, 2.1, 4.29], ["Al", -2.1, 0.02, -4.3], ["Al", -0.01, -2.12, 4.31], ["Al", 2.11, -0.01, -4.32], ["Al", 2.08, -4.17, 1.61], ["Al", 2.05, 4.19, 1.6]], "0": [["Al", -2.16, 0.02, 1.59], ["Al", 2.14, -0.03, 1.62], ["Al", -0.04, 2.18, -1.61], ["Al", 0.05, -2.17, -1.64], ["As", 0.01, 0.01, -2.91], ["As", -0.02, -0.01, 2.93], ["Sb", -2.09, -2.12, -0.04], ["Sb", 2.09, 2.13, 0.0], ["Sb", 2.14, -2.13, -0.02], ["Sb", -2.15, 2.13, -0.01], ["Al", -0.02, 2.1, 4.28], ["Al", -2.1, 0.02, -4.29], ["Al", 2.09, -0.01, -4.31], ["Al", -0.02, -2.11, 4.3], ["Al", 2.06, -4.18, 1.61], ["Al", 4.17, 2.07, -1.61]]}}}, "notes": {"on all the methods": ["Charges from +5 to −1 were calculated, in a supercell of 48 atoms whose images lie 11.1 Å apart. There, at one mean-value k-point, away from Γ, VASP relaxed 155 defect structures with PBEsol, and then, with r²SCAN+rVV10, the best at each charge that the defect held. A relaxation stops, often at its first step in the second functional, once it is predicted to gain under 4 meV more in the first or 8 meV in the second (16 after its first step), and that gain is counted. One that runs out of steps may have up to 50 meV left. The size correction (after Kumagai and Oba) uses a static permittivity of 11.1 to 11.2 by axis. Of the structures in PBEsol, 112 began from random places, at charges of +3, +2, +1, 0 and −1. An earlier best structure at each such charge was also relaxed further in PBEsol, towards a tolerance of 0.2 meV. Where PBEsol left other forms near the best there, the lowest few were relaxed in r²SCAN+rVV10 too. Last, one in PBEsol began from the best structure of a nearby charge. That stage found no clearly lower state that is counted.", "Only its likeliest places and some random ones were calculated, so a lower one may have been missed.", "A guest that takes a host atom's site, and leaves that atom between the others, can count as this defect too, but the search often misses such forms. The values aren't compared with those of the two as separate defects, which may cost less.", "Only the nearest neighbours are listed, so longer bonds may be left out.", "Every value leaves out spin–orbit coupling, which in r²SCAN+rVV10 narrows the host's gap by 0.17 eV (17%). It is strong in the 5d shell of Ta, so any level or spin that involves that shell is less sure.", "The host was relaxed with its symmetry kept. On a coarser k-mesh that both codes took, VASP's gap with the supercell's PAW files differs from our DFT code's in HSE06 by +0.025 eV (+1.9%), and in DD-RSH-CAM by +0.101 eV (+7.2%). The conduction-band bottom is set by our DFT code's gap, so depths below it from VASP's cells would change by as much against VASP's own.", "DD-RSH-CAM's share of exact exchange comes from the electronic permittivity in r²SCAN, and wasn't made self-consistent. Fitted to the screening in the random-phase approximation on r²SCAN's bands, its inverse range is 1.17 Å⁻¹.", "The search can still miss a lower structure. In 91 settled defects of a random sample, twelve further random starting structures at each charge that they held lowered the least energy at some Fermi level by over 0.1 eV in 11, in r²SCAN's first supercell. The median of those falls was 0.4 eV (17% of the gap), and the largest 1.9 eV. Counting unstable charges too, 27 of 424 states fell by over 0.1 eV. This record's search had one more round than was tested there, and how often that still misses a structure wasn't measured.", "To scale any error here, 0.1 eV is 7.5% of this crystal's gap in HSE06. The tests and other runs of ours that the methods' notes cite mostly used earlier builds of the programs."], "on r²SCAN+rVV10": ["Aligned by the mean electrostatic potential, HSE06's valence-band top lies 0.25 eV below r²SCAN+rVV10's, and its conduction-band bottom 0.06 eV above r²SCAN+rVV10's, whose gap is 1.02 eV with the supercell's settings. Unless it is said below, a deep level stays put while those edges move, so its depth changes by that edge's shift.", "With r²SCAN+rVV10, VASP also relaxed the states that are stable or nearly so in a larger supercell, of 96 atoms whose images lie 14.5 Å apart, and corrected them likewise. That changed their energies by 0.00 eV at +2, +0.04 eV at +1, +0.09 eV at 0 and +0.19 eV at −1. In that cell they and the perfect crystal were last relaxed with four k-points in place of one, which by itself changed their energies by up to 0.13 eV. The results include those changes, while the structures and the relaxation that follows a capture are the first cell's. Any other charge takes the change of the nearest one that was repeated. Counting from the valence-band top, the first cell alone gave (+2/+1) at 0.72 eV; (+1/0) at 1.14 eV.", "No negative state was found to be stable in the gap (though the crossing (0/−1) lies only 0.34 eV inside the conduction band).", "At a charge of +2, with three unpaired electrons and 86% of the atoms' spin on one Ta, it has 4 Al at 2.77 Å, 2 As at 2.90 Å and 4 Sb at 2.99 Å. At a charge of +1, with two unpaired electrons and 85% of the atoms' spin on one Ta, it has 4 Al at 2.70 to 2.76 Å, 2 As at 2.93 Å and 4 Sb at 2.96 to 3.02 Å. At a charge of 0, with one unpaired electron and 82% of the atoms' spin on one Ta, it has 4 Al at 2.68 to 2.72 Å, 2 As at 2.92 Å and 4 Sb at 2.98 to 3.03 Å.", "These energies put the crystal 37 meV per atom above its competing phases of other formulas, so it is taken as level with them, which narrows the chemical potentials' range or fixes them. From its element at 0 K, whatever else that would form, it costs 0.44 eV less.", "At a charge of +1 the defect can capture a hole from the valence-band top, which frees 0.77 eV. The atoms then move, by 1.5 amu^½ Å in mass-weighted distance, and give 0.14 eV to phonons, so the emission peaks at 0.63 eV. Of that relaxation, 0.04 eV is the correction for the cell's size, mostly for the ions' polarisation beyond it. The motion and its forces are only those within the cell. By the forces that set off that motion, the phonons' mean energy is 34 meV, and so the Huang–Rhys factor is 4.1. That makes the band 0.16 eV wide at half its height in the cold, and 0.21 eV at 300 K. The two states' parabolas cross 0.70 eV up, which is the classical barrier to capture without light. Any error in HSE06's gap passes into these energies. Stiff modes rule the phonons' mean energy, so the Huang–Rhys factor is a lower bound. This isn't the light of a transition within Ta's own d or f shells, which wasn't calculated. In our tests of an earlier version of this method in GaN, emission peaks were 0.15 to 0.9 eV too low, or 4 to 26% of its gap.", "Where Ta has a partly filled d or f shell, its levels are less sure, since r²SCAN misplaces such a shell.", "With the Fermi level at the valence-band top, the formation energy is 3.97 eV at a charge of +5 and 3.00 eV at +4. By these runs those charges are never stable, and in a larger cell the defect may not keep them.", "The size correction reaches 1.8 eV in the first supercell, so the energy at a charge of +3 is less sure.", "The chemical potentials rest on energies at 0 K in r²SCAN+rVV10, by our DFT code, of the elements, the host and any competing phases, each relaxed within its symmetry and searched for lower magnetic states in small cells. Those phases were picked from lists of known and predicted crystals by earlier calculations and learned potentials' estimates, so one may have been missed. Unmeasured cells that seem to be only the host with a little of the guest weren't counted."], "on HSE06": ["Our DFT code then relaxed the perfect cell and nine of the defect's structures in HSE06, on the same lattice but without dispersion forces. The perfect cell's atoms moved by up to 0.01 Å, which gained 0.01 eV, and the defect's structures were given the same moves beforehand. The valence-band top and the gap of 1.34 eV are HSE06's by our DFT code for the crystal's own cell, whose atoms were relaxed likewise, but on a k-mesh and with its symmetry kept. That widened the gap by 0.01 eV.", "At each structure's end our DFT code searched for a lower electronic state, with the net spin free. The atoms were held in that search, so it can miss a state that is lower only once they have moved. For the states that count it found none more than 0.03 eV lower.", "With r²SCAN+rVV10, VASP also relaxed the states that are stable or nearly so in a larger supercell, of 96 atoms whose images lie 14.5 Å apart, and corrected them likewise. That changed their energies by 0.00 eV at +2, +0.04 eV at +1, +0.09 eV at 0 and +0.19 eV at −1. In that cell they and the perfect crystal were last relaxed with four k-points in place of one, which by itself changed their energies by up to 0.13 eV. HSE06 wasn't run in that cell, and its energies at those charges are given the same changes. Any other charge takes the change of the nearest one that was repeated.", "As the Fermi level rises through the gap, the defect's charge goes from +2 to +1, then 0. (+2/+1) lies 0.75 eV above the valence-band top and 0.59 eV below the conduction-band bottom. (+1/0) lies 1.18 eV above the valence-band top and 0.16 eV below the conduction-band bottom. No negative state was found to be stable in the gap (though the crossing (0/−1) lies only 0.33 eV inside the conduction band).", "Counting from the valence-band top, the study from r²SCAN+rVV10's energies, in HSE06's gap of 1.33 eV on r²SCAN's structure, has (+2/+1) at 0.77 eV; (+1/0) at 1.19 eV.", "At a charge of +2, with three unpaired electrons and 60% of the atoms' spin on one Ta, it has 4 Al at 2.79 Å, 2 As at 2.89 Å and 4 Sb at 2.96 Å. At a charge of +1, with two unpaired electrons and 58% of the atoms' spin on one Ta, it has 4 Al at 2.70 to 2.77 Å, 2 As at 2.93 Å and 4 Sb at 2.94 to 3.01 Å. At a charge of 0, with one unpaired electron and 62% of the atoms' spin on one Ta, it has 4 Al at 2.68 to 2.73 Å, 2 As at 2.90 to 2.93 Å and 4 Sb at 2.96 to 3.02 Å.", "The defect's own relaxation in HSE06 gained 0.01 eV at +5, 0.02 eV at +4, 0.02 eV at +3, 0.01 eV at +2, 0.01 eV at +1, 0.01 eV at 0 and 0.01 eV at −1.", "At a charge of +1 the defect can capture a hole from the valence-band top, which frees 0.75 eV. The atoms then move, by 1.6 amu^½ Å in mass-weighted distance, and give 0.15 eV to phonons, so the emission peaks at 0.61 eV. Of that relaxation, 0.04 eV is the correction for the cell's size, mostly for the ions' polarisation beyond it. The motion and its forces are only those within the cell. By the forces that set off that motion, the phonons' mean energy is 35 meV, and so the Huang–Rhys factor is 4.2. That makes the band 0.17 eV wide at half its height in the cold, and 0.22 eV at 300 K. The two states' parabolas cross 0.62 eV up, which is the classical barrier to capture without light. Any error in HSE06's gap passes into these energies. Stiff modes rule the phonons' mean energy, so the Huang–Rhys factor is a lower bound. This isn't the light of a transition within Ta's own d or f shells, which wasn't calculated. This hybrid's light, as it's calculated here, wasn't checked against measurement.", "Where Ta has a partly filled d or f shell, its levels are less sure, since its starting structures and spins come from semilocal functionals, and a hybrid too can misplace such a shell."], "on DD-RSH-CAM": ["Our DFT code then relaxed the perfect cell and nine of the defect's structures in DD-RSH-CAM, on the same lattice but without dispersion forces. The perfect cell's atoms moved by up to 0.01 Å, which gained 0.00 eV, and the defect's structures were given the same moves beforehand. The valence-band top and the gap of 1.42 eV are DD-RSH-CAM's by our DFT code for the crystal's own cell, whose atoms were relaxed likewise, but on a k-mesh and with its symmetry kept. That widened the gap by 0.01 eV. DD-RSH-CAM's share of exact exchange falls from 100% at short range to 11% at long range, which is the inverse of the crystal's electronic permittivity, and is half way between at 0.4 Å.", "At each structure's end our DFT code searched for a lower electronic state, with the net spin free. The atoms were held in that search, so it can miss a state that is lower only once they have moved. For the states that count it found none more than 0.03 eV lower.", "With r²SCAN+rVV10, VASP also relaxed the states that are stable or nearly so in a larger supercell, of 96 atoms whose images lie 14.5 Å apart, and corrected them likewise. That changed their energies by 0.00 eV at +2, +0.04 eV at +1, +0.09 eV at 0 and +0.19 eV at −1. In that cell they and the perfect crystal were last relaxed with four k-points in place of one, which by itself changed their energies by up to 0.13 eV. DD-RSH-CAM wasn't run in that cell, and its energies at those charges are given the same changes. Any other charge takes the change of the nearest one that was repeated.", "As the Fermi level rises through the gap, the defect's charge goes from +2 to +1, then 0. (+2/+1) lies 0.79 eV above the valence-band top and 0.64 eV below the conduction-band bottom. (+1/0) lies 1.19 eV above the valence-band top and 0.23 eV below the conduction-band bottom. No negative state was found to be stable in the gap (though the crossing (0/−1) lies only 0.25 eV inside the conduction band).", "Counting from the valence-band top, the study from r²SCAN+rVV10's energies, in HSE06's gap of 1.3 eV, has (+2/+1) at 0.77 eV; (+1/0) at 1.19 eV. That puts (+2/+1) 0.56 eV and (+1/0) 0.15 eV below HSE06's conduction-band bottom.", "At a charge of +2, with three unpaired electrons and 61% of the atoms' spin on one Ta, it has 4 Al at 2.79 Å, 2 As at 2.89 Å and 4 Sb at 2.96 Å. At a charge of +1, with two unpaired electrons and 59% of the atoms' spin on one Ta, it has 4 Al at 2.70 to 2.78 Å, 2 As at 2.92 Å and 4 Sb at 2.95 to 3.01 Å. At a charge of 0, with one unpaired electron and 64% of the atoms' spin on one Ta, it has 4 Al at 2.69 to 2.73 Å, 2 As at 2.90 to 2.92 Å and 4 Sb at 2.96 to 3.02 Å.", "The defect's own relaxation in DD-RSH-CAM gained 0.01 eV at +5, 0.01 eV at +4, 0.01 eV at +3, 0.01 eV at +2, 0.01 eV at +1, 0.01 eV at 0 and 0.01 eV at −1.", "At a charge of +1 the defect can capture a hole from the valence-band top, which frees 0.79 eV. The atoms then move, by 1.6 amu^½ Å in mass-weighted distance, and give 0.14 eV to phonons, so the emission peaks at 0.65 eV. Of that relaxation, 0.04 eV is the correction for the cell's size, mostly for the ions' polarisation beyond it. The motion and its forces are only those within the cell. By the forces that set off that motion, the phonons' mean energy is 35 meV, and so the Huang–Rhys factor is 4.1. That makes the band 0.17 eV wide at half its height in the cold, and 0.22 eV at 300 K. The two states' parabolas cross 0.74 eV up, which is the classical barrier to capture without light. Any error in DD-RSH-CAM's gap passes into these energies. Stiff modes rule the phonons' mean energy, so the Huang–Rhys factor is a lower bound. This isn't the light of a transition within Ta's own d or f shells, which wasn't calculated. This hybrid's light, as it's calculated here, wasn't checked against measurement.", "Where Ta has a partly filled d or f shell, its levels are less sure, since its starting structures and spins come from semilocal functionals, and a hybrid too can misplace such a shell."]}, "run_times": ["HSE06 single point, with a search for lower states, in our DFT code, 2 runs (48 to 49 atoms): 80 to 158 s each on 8 vCPUs (AMD EPYC).", "HSE06 relaxation, with a search for lower states, in our DFT code, 10 runs (48 to 49 atoms): 55 to 1,203 s each on 8 vCPUs (AMD EPYC, Intel Xeon).", "HSE06 band edges of the host in our DFT code (4 atoms): 5 s on 16 vCPUs (AMD EPYC).", "HSE06 relaxation of the host's own cell in our DFT code (4 atoms): 9 s on 8 vCPUs (AMD EPYC).", "HSE06 band edges of the host in our DFT code (4 atoms): 7 s on 8 vCPUs (AMD EPYC).", "DD-RSH-CAM single point, with a search for lower states, in our DFT code, 2 runs (48 to 49 atoms): 116 to 457 s each on 8 vCPUs (AMD EPYC, Intel Xeon).", "DD-RSH-CAM relaxation, with a search for lower states, in our DFT code, 10 runs (48 to 49 atoms): 111 to 1,769 s each on 8 vCPUs (AMD EPYC, Intel Xeon).", "DD-RSH-CAM band edges of the host in our DFT code (4 atoms): 6 s on 16 vCPUs (AMD EPYC).", "DD-RSH-CAM relaxation of the host's own cell in our DFT code (4 atoms): 16 s on 8 vCPUs (Intel Xeon).", "DD-RSH-CAM band edges of the host in our DFT code (4 atoms): 11 s on 8 vCPUs (AMD EPYC).", "HSE06 single point of a reference in our DFT code (1 atoms): 13 s on 8 vCPUs (AMD EPYC).", "r²SCAN+rVV10 single point, with a search for lower states, in our DFT code, 4 runs (48 to 49 atoms): 30 to 180 s each on 8 vCPUs (AMD EPYC, Intel Xeon).", "r²SCAN+rVV10 single point of a reference in our DFT code (1 atoms): 4 s on 8 vCPUs (AMD EPYC)."]}